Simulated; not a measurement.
{"material": "amorphous As₃₄S₃₄Se₃₂", "nominal_atomic_percent": {"As": 34.0, "S": 34.0, "Se": 32.0}, "how_its_cells_were_made": "A learned potential (a NEP) cooled 6 melts of about 100 atoms (starting temperature 1200 K) at 0.7 K/ps, under 0.3 GPa, and another, PET-MAD, annealed them. VASP, in r²SCAN+rVV10 without spin, then relaxed each glass's atoms and volume at 0 K. The melts were cooled under a load, which was chosen to bring six trial glasses near their measured densities. So fast a quench leaves more disorder than a real glass has, and the composition may really crystallise or unmix.", "cell": "Number 4 of 6. One cell's values scatter about the glass's.", "atoms_in_the_cell": {"As": 34, "S": 34, "Se": 32}, "structure": {"method": "A learned potential's quench, last relaxed in r²SCAN+rVV10 by our DFT code.", "cubic_cell_side_angstrom": 13.954, "positions_angstrom": {"As": [[6.01, 0.89, 13.7], [9.85, 1.08, 8.67], [2.07, 6.91, 5.13], [0.69, 2.57, 1.88], [9.61, 0.49, 2.2], [6.47, 9.44, 13.47], [12.23, 9.26, 11.6], [13.46, 6.56, 9.68], [4.73, 3.56, 4.57], [6.54, 11.96, 2.57], [13.1, 3.15, 9.37], [13.45, 12.76, 1.64], [9.64, 7.99, 5.71], [7.18, 10.56, 5.68], [9.99, 1.15, 13.02], [8.08, 3.68, 3.78], [8.48, 6.67, 2.61], [1.87, 1.86, 5.6], [12.43, 3.85, 5.19], [10.79, 5.17, 7.85], [1.64, 11.5, 13.02], [12.02, 9.47, 8.09], [7.69, 0.18, 6.42], [4.79, 6.25, 10.44], [3.35, 12.55, 5.56], [8.97, 6.68, 12.46], [4.33, 2.95, 11.2], [13.13, 1.24, 11.91], [0.04, 11.35, 5.82], [4.54, 7.4, 2.93], [11.9, 7.46, 0.56], [13.02, 9.49, 2.85], [1.5, 6.21, 1.77], [4.92, 13.47, 10.74]], "S": [[11.4, 7.9, 2.74], [4.35, 13.45, 12.94], [1.34, 9.21, 13.16], [9.25, 10.0, 6.67], [9.88, 13.66, 6.85], [5.32, 4.22, 9.57], [1.4, 12.04, 10.81], [1.29, 5.68, 10.78], [8.2, 11.94, 4.18], [9.22, 6.7, 7.59], [3.69, 5.73, 1.6], [6.86, 7.03, 9.91], [1.41, 11.65, 2.29], [13.4, 11.79, 13.5], [3.72, 1.22, 9.85], [6.37, 2.17, 11.87], [1.37, 0.88, 0.43], [1.38, 1.53, 12.46], [5.25, 1.32, 4.11], [4.87, 2.51, 0.81], [1.07, 5.27, 3.82], [12.81, 11.55, 7.77], [11.37, 1.57, 3.16], [6.95, 5.02, 2.29], [8.82, 4.36, 11.95], [8.49, 13.81, 11.82], [9.71, 5.24, 3.93], [4.28, 6.42, 5.04], [12.5, 3.4, 11.56], [12.12, 6.98, 11.46], [10.62, 13.41, 0.45], [8.86, 2.14, 0.81], [13.47, 0.94, 9.67], [4.45, 9.28, 0.54]], "Se": [[4.89, 10.78, 3.7], [8.81, 3.91, 9.87], [6.53, 12.27, 7.38], [12.25, 2.82, 1.53], [3.51, 7.4, 8.7], [10.4, 3.24, 6.38], [7.5, 1.43, 8.56], [0.89, 4.32, 0.3], [3.9, 1.19, 2.33], [6.87, 7.01, 13.66], [10.66, 9.27, 13.5], [2.25, 10.61, 6.48], [7.74, 10.1, 1.43], [13.31, 9.09, 5.21], [0.18, 8.81, 9.17], [10.27, 5.66, 0.3], [13.62, 2.18, 6.52], [12.61, 5.92, 6.41], [2.45, 8.55, 3.39], [5.24, 8.4, 7.44], [11.75, 11.51, 2.88], [10.55, 9.87, 10.0], [7.5, 7.78, 4.62], [1.8, 13.31, 3.74], [10.04, 13.24, 10.42], [3.33, 3.5, 6.58], [1.52, 3.97, 9.41], [3.45, 11.64, 10.11], [2.03, 0.02, 7.12], [6.46, 9.11, 9.33], [6.75, 4.0, 5.8], [3.33, 8.4, 12.74]]}}, "density": {"method": "The volume that VASP's r²SCAN+rVV10 gave after the learned potential's quench.", "known_error": "It was about 4% under the measured density in 32 chalcogenide glasses and films.", "g_per_cm3": 3.77}, "thermal_conductivity": {"method": "Calculated by the harmonic theory of Allen and Feldman, in r²SCAN+rVV10 without spin, by our plane-wave PAW DFT code. That relaxed the cell's atoms again at its volume, to 0.003 eV/Å, and found its force constants by perturbation theory, at 300 eV and Γ. They were interpolated to 4×4×4 wavevectors. The long-ranged forces of the Born charges are left out in this cell, where the filled and empty levels at that k-point, which may be a defect's, lie within 0.5 eV, and the levels there are smeared by 0.05 eV. A mode's diffusivity sums its couplings to the others by the heat flux, and we gave that sum's delta function a Gaussian's standard deviation of 0.47 meV, which is four spacings of the lower half of the modes. The modes have Bose–Einstein statistics, and the structure is frozen at every temperature. Anharmonicity, the long free paths of sound waves, any electrons' heat and a film's interfaces are left out.", "known_error": "It usually reads low, and it failed its check on changes. For about 35 chalcogenide glasses and films at room temperature, it gave a median of about 0.75 of the measured value, and 0.6 to 1.15 for eight in ten. Most bulk selenides read about 0.7, as did Ge₂Sb₂Te₅, the best-measured film, while one laboratory's films and two Te-rich glasses mostly read high. It followed the changes among bulk Ge–Ga–Se glasses, but among like tellurides it did worse than assuming none. Other temperatures are unchecked, and many such glasses soften or crystallise below 600 K.", "cautions": ["Some of these results are doubtful; see the notes after them."], "at_300_k_w_per_m_k": 0.155, "along_x_y_and_z_at_300_k_w_per_m_k": [0.141, 0.159, 0.165], "by_temperature_w_per_m_k": {"100 K": 0.139, "150 K": 0.148, "200 K": 0.152, "250 K": 0.154, "300 K": 0.155, "400 K": 0.156, "500 K": 0.157, "600 K": 0.157}, "notes_on_the_results": {"cautions": ["In this cell, some interpolated modes away from Γ are imaginary, and are left out."]}}, "run_times": ["r²SCAN+rVV10 relaxation, perturbation theory and Allen–Feldman sums in our DFT code (100 atoms): 830 s on 16 vCPUs (AMD EPYC)."]}